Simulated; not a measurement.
{"material": "amorphous Ti₀.₈Zr₀.₂O₁.₂₂N₀.₅₂ on 4H-SiC", "family": "amorphous insulators on GaN and silicon carbide", "design": {"channel": "4H-SiC", "host": "Ti", "guest": "Zr", "share": 0.2, "nitrogen": 0.3}, "what": "one periodic stack of partly crystallised Ti₀.₈Zr₀.₂O₁.₂₂N₀.₅₂ and 4H-SiC(0001), with two interfaces", "formula": "Ti29Zr7C120H24N22O51Si120", "method": "Quenched from the melt with the learned potential PET-MAD, and partly relaxed in r²SCAN with the channel's inner planes held. The barriers use this stack's line-up, HSE06 edges for the channel, and dielectric-dependent PBE0 edges for the vibrating glass. The channel is two mirrored halves, whose backs are capped with hydrogen and face each other across a gap.", "check_against_measurements": {"summary": "Barriers for holes were compared with 18 photoemission values from three groups, mostly of simple oxides on GaN. A change of insulator within one group's values was 0.63 eV off, against 1.03 eV for predicting no change, but among the metal oxides alone it was hardly better than predicting no change. Barriers for electrons failed the same check (1.6 eV off, no better than no change), and oxynitrides, the interface's own dipole and the other properties are unchecked.", "properties": {"barrier for holes": {"bar": "missed, with an error in a change of 0.63 eV, where 0.5 was allowed and predicting no change gives 1.03", "least_change_taken_as_resolved": "0.65 eV"}}, "failed": {"barrier for electrons": "an error in a change of 1.63 eV, against a bar of 0.50 and 1.60 for predicting no change"}}, "known_limit": "Against 12 measured cases on GaN and SiC, ten of this method's conduction edges were within about 0.8 eV, as often high as low. MgO's was about 3 eV too low, and that of an oxide of Al and Ti 1.5 eV too high. So a change in the barrier for electrons between insulators was no better than predicting none.", "caveats": ["By our own rule, a cell is partly crystallised if its cations' strongest Bragg peak is over half a perfect crystal's. Glassy ones have 0.15 to 0.4 of it, and some lie between.", "The hybrid's gaps of these glasses can miss those of real films by about 2 eV either way. Silica's is 9.9 eV against a measured 8.9 (Afanas'ev and Stesmans, 2000), and MgO's barriers on GaN are 2.3 eV for holes and 0.1 for electrons, against a measured 1.2 and 2.8 (Supardan and colleagues, 2019)."], "quench_ps": 13.8, "partly_crystallised": true, "strongest_bragg_peak_of_the_cations": 0.538, "barriers_ev": {"electrons": -0.667, "holes": 0.797}, "r2scan_gap_at_one_k_point_ev": 1.257, "largest_force_left_ev_angstrom": 0.059, "structure_from_learned_potential": {"lattice_angstrom": [[9.228, 5.328, 0.0], [-9.228, 5.328, 0.0], [0.0, 0.0, 42.902]], "sites_fractional": [["Si", 0.0024, 0.5044, 0.6382], ["Si", 0.1661, 0.8355, 0.6391], ["Si", 0.0035, 0.0052, 0.6401], ["Si", 0.168, 0.3367, 0.6396], ["Si", 0.3358, 0.67, 0.6389], ["Si", 0.3352, 0.1711, 0.6405], ["Si", 0.4994, 0.5005, 0.6397], ["Si", 0.6673, 0.837, 0.6387], ["Si", 0.5006, 0.0005, 0.6389], ["Si", 0.6661, 0.3369, 0.6391], ["Si", 0.8367, 0.6708, 0.6385], ["Si", 0.8368, 0.1738, 0.6399], ["C", 0.1688, 0.6702, 0.6242], ["C", 0.3339, 0.0033, 0.6254], ["C", 0.169, 0.1709, 0.625], ["C", 0.3341, 0.5024, 0.6245], ["C", 0.5009, 0.8352, 0.6234], ["C", 0.4999, 0.3351, 0.6241], ["C", 0.6677, 0.6686, 0.6252], ["C", 0.8356, 0.0046, 0.6254], ["C", 0.6675, 0.1694, 0.6251], ["C", 0.8349, 0.5027, 0.6241], ["C", 0.0011, 0.8377, 0.624], ["C", 0.0031, 0.338, 0.6242], ["Si", 0.167, 0.6672, 0.5802], ["Si", 0.3333, 0.0008, 0.5807], ["Si", 0.1673, 0.1675, 0.5806], ["Si", 0.3332, 0.5001, 0.5804], ["Si", 0.5, 0.8335, 0.5799], ["Si", 0.4996, 0.3333, 0.5803], ["Si", 0.6666, 0.6667, 0.5806], ["Si", 0.8338, 0.001, 0.5807], ["Si", 0.6668, 0.167, 0.5806], ["Si", 0.8335, 0.5004, 0.5801], ["Si", 0.0002, 0.8342, 0.5802], ["Si", 0.0007, 0.3341, 0.5802], ["C", 0.1667, 0.5, 0.5655], ["C", 0.3333, 0.8333, 0.5655], ["C", 0.1667, 1.0, 0.5655], ["C", 0.3333, 0.3333, 0.5655], ["C", 0.5, 0.6667, 0.5655], ["C", 0.5, 0.1667, 0.5655], ["C", 0.6667, 0.5, 0.5655], ["C", 0.8333, 0.8333, 0.5655], ["C", 0.6667, 1.0, 0.5655], ["C", 0.8333, 0.3333, 0.5655], ["C", 0.0, 0.6667, 0.5655], ["C", 0.0, 0.1667, 0.5655], ["Si", 0.1667, 0.5, 0.5214], ["Si", 0.3333, 0.8333, 0.5214], ["Si", 0.1667, 1.0, 0.5214], ["Si", 0.3333, 0.3333, 0.5214], ["Si", 0.5, 0.6667, 0.5214], ["Si", 0.5, 0.1667, 0.5214], ["Si", 0.6667, 0.5, 0.5214], ["Si", 0.8333, 0.8333, 0.5214], ["Si", 0.6667, 1.0, 0.5214], ["Si", 0.8333, 0.3333, 0.5214], ["Si", 0.0, 0.6667, 0.5214], ["Si", 0.0, 0.1667, 0.5214], ["C", 0.1667, 0.6667, 0.5067], ["C", 0.3333, 0.0, 0.5067], ["C", 0.1667, 0.1667, 0.5067], ["C", 0.3333, 0.5, 0.5067], ["C", 0.5, 0.8333, 0.5067], ["C", 0.5, 0.3333, 0.5067], ["C", 0.6667, 0.6667, 0.5067], ["C", 0.8333, 0.0, 0.5067], ["C", 0.6667, 0.1667, 0.5067], ["C", 0.8333, 0.5, 0.5067], ["C", 0.0, 0.8333, 0.5067], ["C", 0.0, 0.3333, 0.5067], ["Si", 0.1667, 0.6667, 0.4627], ["Si", 0.3333, 0.0, 0.4627], ["Si", 0.1667, 0.1667, 0.4627], ["Si", 0.3333, 0.5, 0.4627], ["Si", 0.5, 0.8333, 0.4627], ["Si", 0.5, 0.3333, 0.4627], ["Si", 0.6667, 0.6667, 0.4627], ["Si", 0.8333, 0.0, 0.4627], ["Si", 0.6667, 0.1667, 0.4627], ["Si", 0.8333, 0.5, 0.4627], ["Si", 0.0, 0.8333, 0.4627], ["Si", 0.0, 0.3333, 0.4627], ["C", 1.0, 0.5, 0.4482], ["C", 0.1667, 0.8333, 0.4482], ["C", 0.0, 0.0, 0.4482], ["C", 0.1667, 0.3333, 0.4482], ["C", 0.3333, 0.6667, 0.4482], ["C", 0.3333, 0.1667, 0.4482], ["C", 0.5, 0.5, 0.4482], ["C", 0.6667, 0.8333, 0.4482], ["C", 0.5, 1.0, 0.4482], ["C", 0.6667, 0.3333, 0.4482], ["C", 0.8333, 0.6667, 0.4482], ["C", 0.8333, 0.1667, 0.4482], ["Si", 1.0, 0.5, 0.404], ["Si", 0.1667, 0.8333, 0.404], ["Si", 0.0, 0.0, 0.404], ["Si", 0.1667, 0.3333, 0.404], ["Si", 0.3333, 0.6667, 0.404], ["Si", 0.3333, 0.1667, 0.404], ["Si", 0.5, 0.5, 0.404], ["Si", 0.6667, 0.8333, 0.404], ["Si", 0.5, 1.0, 0.404], ["Si", 0.6667, 0.3333, 0.404], ["Si", 0.8333, 0.6667, 0.404], ["Si", 0.8333, 0.1667, 0.404], ["C", 0.1667, 0.6667, 0.3893], ["C", 0.3333, 0.0, 0.3893], ["C", 0.1667, 0.1667, 0.3893], ["C", 0.3333, 0.5, 0.3893], ["C", 0.5, 0.8333, 0.3893], ["C", 0.5, 0.3333, 0.3893], ["C", 0.6667, 0.6667, 0.3893], ["C", 0.8333, 0.0, 0.3893], ["C", 0.6667, 0.1667, 0.3893], ["C", 0.8333, 0.5, 0.3893], ["C", 0.0, 0.8333, 0.3893], ["C", 0.0, 0.3333, 0.3893], ["H", 0.1667, 0.6667, 0.3644], ["H", 0.3333, 0.0, 0.3644], ["H", 0.1667, 0.1667, 0.3644], ["H", 0.3333, 0.5, 0.3644], ["H", 0.5, 0.8333, 0.3644], ["H", 0.5, 0.3333, 0.3644], ["H", 0.6667, 0.6667, 0.3644], ["H", 0.8333, 0.0, 0.3644], ["H", 0.6667, 0.1667, 0.3644], ["H", 0.8333, 0.5, 0.3644], ["H", 0.0, 0.8333, 0.3644], ["H", 0.0, 0.3333, 0.3644], ["Si", 0.0011, 0.5004, 0.9997], ["Si", 0.1649, 0.8336, 0.0012], ["Si", 0.9963, 0.9968, 0.9994], ["Si", 0.1677, 0.3331, 0.9998], ["Si", 0.3324, 0.667, 0.001], ["Si", 0.3314, 0.165, 0.9996], ["Si", 0.4986, 0.4962, 0.0001], ["Si", 0.6665, 0.8323, 0.0002], ["Si", 0.4991, 0.9997, 0.0008], ["Si", 0.6686, 0.3349, 0.0005], ["Si", 0.8302, 0.6665, 0.0001], ["Si", 0.8346, 0.1688, 1.0], ["C", 0.1653, 0.6666, 0.0149], ["C", 0.3326, 0.0003, 0.015], ["C", 0.1644, 0.1652, 0.0141], ["C", 0.3331, 0.4988, 0.0144], ["C", 0.5003, 0.8332, 0.0145], ["C", 0.4993, 0.3303, 0.0146], ["C", 0.6638, 0.6646, 0.0149], ["C", 0.8323, 0.0008, 0.0144], ["C", 0.6675, 0.1677, 0.0144], ["C", 0.8348, 0.5018, 0.0144], ["C", 0.9968, 0.832, 0.0149], ["C", 0.0019, 0.3343, 0.0145], ["Si", 0.166, 0.6664, 0.0588], ["Si", 0.3333, 0.0004, 0.0588], ["Si", 0.1661, 0.1664, 0.0584], ["Si", 0.3332, 0.4995, 0.0586], ["Si", 0.5002, 0.8333, 0.0587], ["Si", 0.4998, 0.3326, 0.0586], ["Si", 0.6661, 0.6663, 0.0587], ["Si", 0.8334, 0.0003, 0.0585], ["Si", 0.6669, 0.167, 0.0586], ["Si", 0.8338, 0.5006, 0.0586], ["Si", 0.9991, 0.833, 0.0587], ["Si", 0.0006, 0.3335, 0.0586], ["C", 0.1667, 0.5, 0.0732], ["C", 0.3333, 0.8333, 0.0732], ["C", 0.1667, 1.0, 0.0732], ["C", 0.3333, 0.3333, 0.0732], ["C", 0.5, 0.6667, 0.0732], ["C", 0.5, 0.1667, 0.0732], ["C", 0.6667, 0.5, 0.0732], ["C", 0.8333, 0.8333, 0.0732], ["C", 0.6667, 1.0, 0.0732], ["C", 0.8333, 0.3333, 0.0732], ["C", 0.0, 0.6667, 0.0732], ["C", 0.0, 0.1667, 0.0732], ["Si", 0.1667, 0.5, 0.1174], ["Si", 0.3333, 0.8333, 0.1174], ["Si", 0.1667, 1.0, 0.1174], ["Si", 0.3333, 0.3333, 0.1174], ["Si", 0.5, 0.6667, 0.1174], ["Si", 0.5, 0.1667, 0.1174], ["Si", 0.6667, 0.5, 0.1174], ["Si", 0.8333, 0.8333, 0.1174], ["Si", 0.6667, 1.0, 0.1174], ["Si", 0.8333, 0.3333, 0.1174], ["Si", 0.0, 0.6667, 0.1174], ["Si", 0.0, 0.1667, 0.1174], ["C", 0.1667, 0.6667, 0.1321], ["C", 0.3333, 0.0, 0.1321], ["C", 0.1667, 0.1667, 0.1321], ["C", 0.3333, 0.5, 0.1321], ["C", 0.5, 0.8333, 0.1321], ["C", 0.5, 0.3333, 0.1321], ["C", 0.6667, 0.6667, 0.1321], ["C", 0.8333, 0.0, 0.1321], ["C", 0.6667, 0.1667, 0.1321], ["C", 0.8333, 0.5, 0.1321], ["C", 0.0, 0.8333, 0.1321], ["C", 0.0, 0.3333, 0.1321], ["Si", 0.1667, 0.6667, 0.1761], ["Si", 0.3333, 0.0, 0.1761], ["Si", 0.1667, 0.1667, 0.1761], ["Si", 0.3333, 0.5, 0.1761], ["Si", 0.5, 0.8333, 0.1761], ["Si", 0.5, 0.3333, 0.1761], ["Si", 0.6667, 0.6667, 0.1761], ["Si", 0.8333, 0.0, 0.1761], ["Si", 0.6667, 0.1667, 0.1761], ["Si", 0.8333, 0.5, 0.1761], ["Si", 0.0, 0.8333, 0.1761], ["Si", 0.0, 0.3333, 0.1761], ["C", 1.0, 0.5, 0.1906], ["C", 0.1667, 0.8333, 0.1906], ["C", 0.0, 0.0, 0.1906], ["C", 0.1667, 0.3333, 0.1906], ["C", 0.3333, 0.6667, 0.1906], ["C", 0.3333, 0.1667, 0.1906], ["C", 0.5, 0.5, 0.1906], ["C", 0.6667, 0.8333, 0.1906], ["C", 0.5, 1.0, 0.1906], ["C", 0.6667, 0.3333, 0.1906], ["C", 0.8333, 0.6667, 0.1906], ["C", 0.8333, 0.1667, 0.1906], ["Si", 1.0, 0.5, 0.2348], ["Si", 0.1667, 0.8333, 0.2348], ["Si", 0.0, 0.0, 0.2348], ["Si", 0.1667, 0.3333, 0.2348], ["Si", 0.3333, 0.6667, 0.2348], ["Si", 0.3333, 0.1667, 0.2348], ["Si", 0.5, 0.5, 0.2348], ["Si", 0.6667, 0.8333, 0.2348], ["Si", 0.5, 1.0, 0.2348], ["Si", 0.6667, 0.3333, 0.2348], ["Si", 0.8333, 0.6667, 0.2348], ["Si", 0.8333, 0.1667, 0.2348], ["C", 0.1667, 0.6667, 0.2495], ["C", 0.3333, 0.0, 0.2495], ["C", 0.1667, 0.1667, 0.2495], ["C", 0.3333, 0.5, 0.2495], ["C", 0.5, 0.8333, 0.2495], ["C", 0.5, 0.3333, 0.2495], ["C", 0.6667, 0.6667, 0.2495], ["C", 0.8333, 0.0, 0.2495], ["C", 0.6667, 0.1667, 0.2495], ["C", 0.8333, 0.5, 0.2495], ["C", 0.0, 0.8333, 0.2495], ["C", 0.0, 0.3333, 0.2495], ["H", 0.1667, 0.6667, 0.2744], ["H", 0.3333, 0.0, 0.2744], ["H", 0.1667, 0.1667, 0.2744], ["H", 0.3333, 0.5, 0.2744], ["H", 0.5, 0.8333, 0.2744], ["H", 0.5, 0.3333, 0.2744], ["H", 0.6667, 0.6667, 0.2744], ["H", 0.8333, 0.0, 0.2744], ["H", 0.6667, 0.1667, 0.2744], ["H", 0.8333, 0.5, 0.2744], ["H", 0.0, 0.8333, 0.2744], ["H", 0.0, 0.3333, 0.2744], ["N", 0.3326, 0.9873, 0.7816], ["O", 0.5235, 0.0391, 0.8609], ["Ti", 0.9857, 0.3322, 0.7068], ["O", 0.5114, 0.337, 0.9108], ["Zr", 0.7061, 0.028, 0.8717], ["O", 0.166, 0.3944, 0.8519], ["O", 0.6374, 0.8334, 0.8522], ["O", 0.4902, 0.3942, 0.8001], ["N", 0.8604, 0.3816, 0.7313], ["N", 0.1754, 0.1498, 0.9112], ["O", 0.6695, 0.167, 0.9098], ["Ti", 0.5201, 0.8503, 0.7002], ["O", 0.2175, 0.1907, 0.7954], ["N", 0.6801, 0.6629, 0.9053], ["Ti", 0.3512, 0.323, 0.9298], ["Zr", 0.8542, 0.6493, 0.8781], ["O", 0.1526, 0.8223, 0.6771], ["Zr", 0.5427, 0.2514, 0.8647], ["O", 0.8521, 0.6757, 0.6771], ["Ti", 0.9693, 0.664, 0.8092], ["O", 0.3151, 0.8252, 0.7314], ["N", 0.3107, 0.98, 0.9066], ["Ti", 0.0349, 0.019, 0.8047], ["N", 0.519, 0.2141, 0.7488], ["O", 0.8398, 0.7181, 0.8358], ["O", 0.341, 0.183, 0.6792], ["Ti", 0.9907, 0.8497, 0.7047], ["O", 0.2357, 0.9148, 0.8486], ["N", 0.8908, 0.0483, 0.7949], ["Ti", 0.8308, 0.3337, 0.9321], ["O", 0.7212, 0.1864, 0.7765], ["Ti", 0.4917, 0.7363, 0.8171], ["Ti", 0.1718, 0.5313, 0.773], ["Ti", 0.401, 0.1947, 0.7836], ["O", 0.5252, 0.9089, 0.796], ["O", 0.0034, 0.4902, 0.9612], ["O", 0.1617, 0.8443, 0.9635], ["Ti", 0.722, 0.3656, 0.7599], ["O", 0.162, 0.6289, 0.8945], ["Ti", 0.6656, 0.6668, 0.7454], ["O", 0.8561, 0.201, 0.6773], ["Ti", 0.1551, 0.9654, 0.9337], ["O", 0.9807, 0.587, 0.8494], ["N", 0.3613, 0.7586, 0.8414], ["Ti", 0.6648, 0.5548, 0.8151], ["O", 0.498, 0.9994, 0.9631], ["O", 0.3364, 0.5591, 0.7957], ["O", 0.847, 0.1859, 0.9616], ["Ti", 0.8176, 0.4991, 0.7016], ["O", 0.319, 0.66, 0.9634], ["O", 0.3179, 0.1618, 0.9612], ["O", 0.3277, 0.3368, 0.7271], ["Zr", 0.3071, 0.3769, 0.825], ["Ti", 0.2989, 0.8065, 0.8774], ["Ti", 0.9051, 0.1907, 0.7706], ["O", 0.8312, 0.2244, 0.8539], ["O", 0.6401, 0.6857, 0.7887], ["Ti", 0.4882, 0.9977, 0.9212], ["N", 0.13, 0.6751, 0.7862], ["N", 0.173, 0.5156, 0.7285], ["O", 0.5027, 0.6678, 0.7288], ["Zr", 0.1926, 0.5284, 0.9306], ["O", 0.0371, 0.3641, 0.791], ["O", 0.1638, 0.3377, 0.6789], ["Ti", 0.4977, 0.342, 0.7036], ["N", 0.4786, 0.8312, 0.9023], ["Zr", 0.0011, 0.1593, 0.9295], ["O", 0.03, 0.7053, 0.7269], ["Ti", 0.3972, 0.9534, 0.8209], ["O", 0.0027, 0.51, 0.6774], ["N", 0.6779, 0.4976, 0.7316], ["N", 0.9916, 0.3421, 0.9107], ["Zr", 0.0042, 0.4141, 0.8636], ["Ti", 0.8122, 0.8321, 0.9339], ["O", 0.8187, 0.4787, 0.9095], ["O", 0.1336, 0.9971, 0.7321], ["O", 0.6564, 0.8404, 0.6769], ["Ti", 0.3478, 0.509, 0.7065], ["O", 0.6819, 0.8309, 0.9622], ["Ti", 0.1666, 0.8344, 0.7597], ["O", 0.8306, 0.8077, 0.7311], ["O", 0.6167, 0.9743, 0.7329], ["O", 0.6752, 0.4574, 0.8548], ["N", 0.4807, 0.4864, 0.6795], ["O", 0.9865, 0.8285, 0.9078], ["Ti", 0.2047, 0.0653, 0.8707], ["O", 0.6899, 0.353, 0.9621], ["O", 0.4846, 0.5687, 0.8461], ["N", 0.3493, 0.2386, 0.857], ["Ti", 0.1859, 0.6831, 0.705], ["O", 0.5056, 0.1717, 0.8174], ["N", 0.0087, 0.1977, 0.7323], ["Ti", 0.5429, 0.0423, 0.7608], ["O", 0.8256, 0.9919, 0.9076], ["O", 0.0481, 0.033, 0.8477], ["Ti", 0.1426, 0.1584, 0.7107], ["N", 0.6618, 0.3546, 0.6789], ["O", 0.0272, 0.8469, 0.7885], ["Ti", 0.5191, 0.6722, 0.8854], ["O", 0.8107, 0.664, 0.9614], ["N", 0.7957, 0.5175, 0.7931], ["O", 0.1723, 0.3346, 0.9601], ["N", 0.0185, 0.0099, 0.6801], ["O", 0.5004, 0.9837, 0.6769], ["N", 0.9857, 0.9854, 0.9591], ["Ti", 0.6552, 0.4975, 0.9365], ["N", 0.3383, 0.6733, 0.6796], ["O", 0.3551, 0.501, 0.9095], ["N", 0.4991, 0.4697, 0.9605]]}, "structure_after_r2scan": {"lattice_angstrom": [[9.228, 5.328, 0.0], [-9.228, 5.328, 0.0], [0.0, 0.0, 42.902]], "sites_fractional": [["Si", 0.0017, 0.5029, 0.6379], ["Si", 0.1656, 0.8339, 0.6388], ["Si", 0.0033, 0.0035, 0.6396], ["Si", 0.1669, 0.3351, 0.6391], ["Si", 0.3354, 0.6689, 0.6385], ["Si", 0.3346, 0.1692, 0.6399], ["Si", 0.4987, 0.4995, 0.6391], ["Si", 0.6667, 0.836, 0.6384], ["Si", 0.5002, 0.999, 0.6387], ["Si", 0.6656, 0.336, 0.6388], ["Si", 0.8364, 0.6699, 0.6381], ["Si", 0.8359, 0.1722, 0.6394], ["C", 0.1682, 0.6688, 0.624], ["C", 0.3336, 0.0017, 0.6252], ["C", 0.1687, 0.1698, 0.6247], ["C", 0.3331, 0.5011, 0.6243], ["C", 0.5008, 0.8343, 0.6231], ["C", 0.4993, 0.334, 0.6238], ["C", 0.6675, 0.668, 0.6251], ["C", 0.8351, 0.0033, 0.6252], ["C", 0.6668, 0.1683, 0.625], ["C", 0.8346, 0.5019, 0.624], ["C", 0.001, 0.8363, 0.6238], ["C", 0.0023, 0.3366, 0.6239], ["Si", 0.167, 0.6669, 0.5801], ["Si", 0.3333, 0.0004, 0.5806], ["Si", 0.1672, 0.1673, 0.5805], ["Si", 0.333, 0.4999, 0.5803], ["Si", 0.4999, 0.8332, 0.5798], ["Si", 0.4995, 0.3331, 0.5802], ["Si", 0.6666, 0.6666, 0.5804], ["Si", 0.8337, 0.0006, 0.5806], ["Si", 0.6665, 0.1668, 0.5805], ["Si", 0.8335, 0.5002, 0.58], ["Si", 0.0002, 0.834, 0.5801], ["Si", 0.0006, 0.3339, 0.5801], ["C", 0.1667, 0.5, 0.5655], ["C", 0.3333, 0.8333, 0.5655], ["C", 0.1667, 1.0, 0.5655], ["C", 0.3333, 0.3333, 0.5655], ["C", 0.5, 0.6667, 0.5655], ["C", 0.5, 0.1667, 0.5655], ["C", 0.6667, 0.5, 0.5655], ["C", 0.8333, 0.8333, 0.5655], ["C", 0.6667, 1.0, 0.5655], ["C", 0.8333, 0.3333, 0.5655], ["C", 0.0, 0.6667, 0.5655], ["C", 0.0, 0.1667, 0.5655], ["Si", 0.1667, 0.5, 0.5214], ["Si", 0.3333, 0.8333, 0.5214], ["Si", 0.1667, 1.0, 0.5214], ["Si", 0.3333, 0.3333, 0.5214], ["Si", 0.5, 0.6667, 0.5214], ["Si", 0.5, 0.1667, 0.5214], ["Si", 0.6667, 0.5, 0.5214], ["Si", 0.8333, 0.8333, 0.5214], ["Si", 0.6667, 1.0, 0.5214], ["Si", 0.8333, 0.3333, 0.5214], ["Si", 0.0, 0.6667, 0.5214], ["Si", 0.0, 0.1667, 0.5214], ["C", 0.1667, 0.6667, 0.5067], ["C", 0.3333, 0.0, 0.5067], ["C", 0.1667, 0.1667, 0.5067], ["C", 0.3333, 0.5, 0.5067], ["C", 0.5, 0.8333, 0.5067], ["C", 0.5, 0.3333, 0.5067], ["C", 0.6667, 0.6667, 0.5067], ["C", 0.8333, 0.0, 0.5067], ["C", 0.6667, 0.1667, 0.5067], ["C", 0.8333, 0.5, 0.5067], ["C", 0.0, 0.8333, 0.5067], ["C", 0.0, 0.3333, 0.5067], ["Si", 0.1667, 0.6667, 0.4627], ["Si", 0.3333, 0.0, 0.4627], ["Si", 0.1667, 0.1667, 0.4627], ["Si", 0.3333, 0.5, 0.4627], ["Si", 0.5, 0.8333, 0.4627], ["Si", 0.5, 0.3333, 0.4627], ["Si", 0.6667, 0.6667, 0.4627], ["Si", 0.8333, 0.0, 0.4627], ["Si", 0.6667, 0.1667, 0.4627], ["Si", 0.8333, 0.5, 0.4627], ["Si", 0.0, 0.8333, 0.4627], ["Si", 0.0, 0.3333, 0.4627], ["C", 1.0, 0.5, 0.4482], ["C", 0.1667, 0.8333, 0.4482], ["C", 0.0, 0.0, 0.4482], ["C", 0.1667, 0.3333, 0.4482], ["C", 0.3333, 0.6667, 0.4482], ["C", 0.3333, 0.1667, 0.4482], ["C", 0.5, 0.5, 0.4482], ["C", 0.6667, 0.8333, 0.4482], ["C", 0.5, 1.0, 0.4482], ["C", 0.6667, 0.3333, 0.4482], ["C", 0.8333, 0.6667, 0.4482], ["C", 0.8333, 0.1667, 0.4482], ["Si", 1.0, 0.5, 0.404], ["Si", 0.1667, 0.8333, 0.404], ["Si", 0.0, 0.0, 0.404], ["Si", 0.1667, 0.3333, 0.404], ["Si", 0.3333, 0.6667, 0.404], ["Si", 0.3333, 0.1667, 0.404], ["Si", 0.5, 0.5, 0.404], ["Si", 0.6667, 0.8333, 0.404], ["Si", 0.5, 1.0, 0.404], ["Si", 0.6667, 0.3333, 0.404], ["Si", 0.8333, 0.6667, 0.404], ["Si", 0.8333, 0.1667, 0.404], ["C", 0.1667, 0.6667, 0.3893], ["C", 0.3333, 0.0, 0.3893], ["C", 0.1667, 0.1667, 0.3893], ["C", 0.3333, 0.5, 0.3893], ["C", 0.5, 0.8333, 0.3893], ["C", 0.5, 0.3333, 0.3893], ["C", 0.6667, 0.6667, 0.3893], ["C", 0.8333, 0.0, 0.3893], ["C", 0.6667, 0.1667, 0.3893], ["C", 0.8333, 0.5, 0.3893], ["C", 0.0, 0.8333, 0.3893], ["C", 0.0, 0.3333, 0.3893], ["H", 0.1667, 0.6667, 0.3644], ["H", 0.3333, 0.0, 0.3644], ["H", 0.1667, 0.1667, 0.3644], ["H", 0.3333, 0.5, 0.3644], ["H", 0.5, 0.8333, 0.3644], ["H", 0.5, 0.3333, 0.3644], ["H", 0.6667, 0.6667, 0.3644], ["H", 0.8333, 0.0, 0.3644], ["H", 0.6667, 0.1667, 0.3644], ["H", 0.8333, 0.5, 0.3644], ["H", 0.0, 0.8333, 0.3644], ["H", 0.0, 0.3333, 0.3644], ["Si", 1.0, 0.4978, 0.9995], ["Si", 0.1644, 0.8312, 0.0009], ["Si", 0.9955, 0.9942, 0.9992], ["Si", 0.1667, 0.331, 0.9997], ["Si", 0.3316, 0.6651, 0.0007], ["Si", 0.3304, 0.1625, 0.9993], ["Si", 0.498, 0.4941, 0.9997], ["Si", 0.6653, 0.8303, 0.0001], ["Si", 0.4979, 0.9975, 0.0009], ["Si", 0.6675, 0.3323, 0.0005], ["Si", 0.8294, 0.6641, 0.0], ["Si", 0.8334, 0.1662, 1.0], ["C", 0.1647, 0.6647, 0.0147], ["C", 0.3316, 0.9982, 0.0149], ["C", 0.1639, 0.1633, 0.0139], ["C", 0.3325, 0.4973, 0.0142], ["C", 0.4994, 0.8311, 0.0145], ["C", 0.4985, 0.3283, 0.0144], ["C", 0.6634, 0.6631, 0.0147], ["C", 0.8315, 0.9986, 0.0142], ["C", 0.6666, 0.1655, 0.0143], ["C", 0.834, 0.4997, 0.0142], ["C", 0.9964, 0.8297, 0.0147], ["C", 0.0008, 0.3322, 0.0145], ["Si", 0.1658, 0.6661, 0.0587], ["Si", 0.333, 0.0, 0.0587], ["Si", 0.1658, 0.1659, 0.0583], ["Si", 0.3332, 0.4993, 0.0585], ["Si", 0.5, 0.8328, 0.0586], ["Si", 0.4996, 0.3321, 0.0585], ["Si", 0.6658, 0.6658, 0.0586], ["Si", 0.8332, 0.9999, 0.0584], ["Si", 0.6667, 0.1666, 0.0586], ["Si", 0.8338, 0.5004, 0.0585], ["Si", 0.9989, 0.8326, 0.0586], ["Si", 0.0004, 0.3332, 0.0585], ["C", 0.1667, 0.5, 0.0732], ["C", 0.3333, 0.8333, 0.0732], ["C", 0.1667, 1.0, 0.0732], ["C", 0.3333, 0.3333, 0.0732], ["C", 0.5, 0.6667, 0.0732], ["C", 0.5, 0.1667, 0.0732], ["C", 0.6667, 0.5, 0.0732], ["C", 0.8333, 0.8333, 0.0732], ["C", 0.6667, 1.0, 0.0732], ["C", 0.8333, 0.3333, 0.0732], ["C", 0.0, 0.6667, 0.0732], ["C", 0.0, 0.1667, 0.0732], ["Si", 0.1667, 0.5, 0.1174], ["Si", 0.3333, 0.8333, 0.1174], ["Si", 0.1667, 1.0, 0.1174], ["Si", 0.3333, 0.3333, 0.1174], ["Si", 0.5, 0.6667, 0.1174], ["Si", 0.5, 0.1667, 0.1174], ["Si", 0.6667, 0.5, 0.1174], ["Si", 0.8333, 0.8333, 0.1174], ["Si", 0.6667, 1.0, 0.1174], ["Si", 0.8333, 0.3333, 0.1174], ["Si", 0.0, 0.6667, 0.1174], ["Si", 0.0, 0.1667, 0.1174], ["C", 0.1667, 0.6667, 0.1321], ["C", 0.3333, 0.0, 0.1321], ["C", 0.1667, 0.1667, 0.1321], ["C", 0.3333, 0.5, 0.1321], ["C", 0.5, 0.8333, 0.1321], ["C", 0.5, 0.3333, 0.1321], ["C", 0.6667, 0.6667, 0.1321], ["C", 0.8333, 0.0, 0.1321], ["C", 0.6667, 0.1667, 0.1321], ["C", 0.8333, 0.5, 0.1321], ["C", 0.0, 0.8333, 0.1321], ["C", 0.0, 0.3333, 0.1321], ["Si", 0.1667, 0.6667, 0.1761], ["Si", 0.3333, 0.0, 0.1761], ["Si", 0.1667, 0.1667, 0.1761], ["Si", 0.3333, 0.5, 0.1761], ["Si", 0.5, 0.8333, 0.1761], ["Si", 0.5, 0.3333, 0.1761], ["Si", 0.6667, 0.6667, 0.1761], ["Si", 0.8333, 0.0, 0.1761], ["Si", 0.6667, 0.1667, 0.1761], ["Si", 0.8333, 0.5, 0.1761], ["Si", 0.0, 0.8333, 0.1761], ["Si", 0.0, 0.3333, 0.1761], ["C", 1.0, 0.5, 0.1906], ["C", 0.1667, 0.8333, 0.1906], ["C", 0.0, 0.0, 0.1906], ["C", 0.1667, 0.3333, 0.1906], ["C", 0.3333, 0.6667, 0.1906], ["C", 0.3333, 0.1667, 0.1906], ["C", 0.5, 0.5, 0.1906], ["C", 0.6667, 0.8333, 0.1906], ["C", 0.5, 1.0, 0.1906], ["C", 0.6667, 0.3333, 0.1906], ["C", 0.8333, 0.6667, 0.1906], ["C", 0.8333, 0.1667, 0.1906], ["Si", 1.0, 0.5, 0.2348], ["Si", 0.1667, 0.8333, 0.2348], ["Si", 0.0, 0.0, 0.2348], ["Si", 0.1667, 0.3333, 0.2348], ["Si", 0.3333, 0.6667, 0.2348], ["Si", 0.3333, 0.1667, 0.2348], ["Si", 0.5, 0.5, 0.2348], ["Si", 0.6667, 0.8333, 0.2348], ["Si", 0.5, 1.0, 0.2348], ["Si", 0.6667, 0.3333, 0.2348], ["Si", 0.8333, 0.6667, 0.2348], ["Si", 0.8333, 0.1667, 0.2348], ["C", 0.1667, 0.6667, 0.2495], ["C", 0.3333, 0.0, 0.2495], ["C", 0.1667, 0.1667, 0.2495], ["C", 0.3333, 0.5, 0.2495], ["C", 0.5, 0.8333, 0.2495], ["C", 0.5, 0.3333, 0.2495], ["C", 0.6667, 0.6667, 0.2495], ["C", 0.8333, 0.0, 0.2495], ["C", 0.6667, 0.1667, 0.2495], ["C", 0.8333, 0.5, 0.2495], ["C", 0.0, 0.8333, 0.2495], ["C", 0.0, 0.3333, 0.2495], ["H", 0.1667, 0.6667, 0.2744], ["H", 0.3333, 0.0, 0.2744], ["H", 0.1667, 0.1667, 0.2744], ["H", 0.3333, 0.5, 0.2744], ["H", 0.5, 0.8333, 0.2744], ["H", 0.5, 0.3333, 0.2744], ["H", 0.6667, 0.6667, 0.2744], ["H", 0.8333, 0.0, 0.2744], ["H", 0.6667, 0.1667, 0.2744], ["H", 0.8333, 0.5, 0.2744], ["H", 0.0, 0.8333, 0.2744], ["H", 0.0, 0.3333, 0.2744], ["N", 0.3329, 0.9825, 0.782], ["O", 0.524, 0.0375, 0.8608], ["Ti", 0.9824, 0.3275, 0.7058], ["O", 0.5101, 0.3341, 0.9106], ["Zr", 0.7053, 0.0264, 0.8727], ["O", 0.1615, 0.3872, 0.8509], ["O", 0.6339, 0.8284, 0.8535], ["O", 0.4895, 0.3908, 0.7999], ["N", 0.8596, 0.3797, 0.7302], ["N", 0.1742, 0.1467, 0.911], ["O", 0.6682, 0.159, 0.9099], ["Ti", 0.5188, 0.848, 0.7001], ["O", 0.2171, 0.1873, 0.7943], ["N", 0.6805, 0.6592, 0.9052], ["Ti", 0.3488, 0.3186, 0.9296], ["Zr", 0.854, 0.644, 0.8782], ["O", 0.1513, 0.8185, 0.6767], ["Zr", 0.5399, 0.247, 0.8648], ["O", 0.8521, 0.6743, 0.6766], ["Ti", 0.9712, 0.6601, 0.8092], ["O", 0.311, 0.8192, 0.7312], ["N", 0.3104, 0.9774, 0.9062], ["Ti", 0.0381, 0.014, 0.8041], ["N", 0.5212, 0.211, 0.7493], ["O", 0.8402, 0.712, 0.8355], ["O", 0.3396, 0.1804, 0.6786], ["Ti", 0.9893, 0.8454, 0.7045], ["O", 0.2335, 0.9106, 0.8486], ["N", 0.8935, 0.038, 0.7919], ["Ti", 0.8308, 0.3284, 0.9324], ["O", 0.7282, 0.1871, 0.7762], ["Ti", 0.4898, 0.7323, 0.818], ["Ti", 0.1748, 0.5271, 0.7722], ["Ti", 0.4024, 0.192, 0.7835], ["O", 0.5267, 0.9062, 0.7972], ["O", 0.0017, 0.4864, 0.9608], ["O", 0.16, 0.8389, 0.963], ["Ti", 0.7238, 0.3626, 0.7597], ["O", 0.1597, 0.6211, 0.8943], ["Ti", 0.6643, 0.6623, 0.7455], ["O", 0.8535, 0.1976, 0.6768], ["Ti", 0.1517, 0.9597, 0.9338], ["O", 0.9799, 0.5811, 0.849], ["N", 0.3567, 0.7538, 0.8414], ["Ti", 0.6659, 0.5507, 0.8148], ["O", 0.4964, 0.996, 0.9633], ["O", 0.339, 0.5577, 0.7953], ["O", 0.8448, 0.1808, 0.9615], ["Ti", 0.8162, 0.4987, 0.7017], ["O", 0.3199, 0.658, 0.963], ["O", 0.3164, 0.1574, 0.9609], ["O", 0.3274, 0.3336, 0.7264], ["Zr", 0.3048, 0.3726, 0.8245], ["Ti", 0.2924, 0.8001, 0.8774], ["Ti", 0.9081, 0.1856, 0.7695], ["O", 0.8302, 0.2176, 0.8531], ["O", 0.6396, 0.6808, 0.7888], ["Ti", 0.4844, 0.9916, 0.9217], ["N", 0.1274, 0.6678, 0.7851], ["N", 0.1728, 0.5122, 0.7275], ["O", 0.5014, 0.6628, 0.7285], ["Zr", 0.1914, 0.524, 0.9312], ["O", 0.0437, 0.3578, 0.7896], ["O", 0.1621, 0.3358, 0.6784], ["Ti", 0.4971, 0.3415, 0.7025], ["N", 0.4731, 0.8247, 0.9021], ["Zr", 0.9993, 0.1536, 0.9299], ["O", 0.0275, 0.7011, 0.7265], ["Ti", 0.3978, 0.9518, 0.8214], ["O", 0.0025, 0.5075, 0.6771], ["N", 0.6746, 0.4922, 0.7311], ["N", 0.9888, 0.3345, 0.9106], ["Zr", 0.0016, 0.4074, 0.8638], ["Ti", 0.8082, 0.826, 0.9346], ["O", 0.8149, 0.4708, 0.909], ["O", 0.1334, 0.9931, 0.7316], ["O", 0.6541, 0.8377, 0.6766], ["Ti", 0.346, 0.5058, 0.7066], ["O", 0.6783, 0.8272, 0.9618], ["Ti", 0.1675, 0.8293, 0.759], ["O", 0.828, 0.8028, 0.7303], ["O", 0.6116, 0.9686, 0.7336], ["O", 0.6732, 0.4521, 0.8543], ["N", 0.4788, 0.4833, 0.6789], ["O", 0.9896, 0.8245, 0.9071], ["Ti", 0.1993, 0.0602, 0.8705], ["O", 0.6878, 0.3486, 0.9619], ["O", 0.4801, 0.5647, 0.8466], ["N", 0.3451, 0.231, 0.8561], ["Ti", 0.1847, 0.6787, 0.7042], ["O", 0.5076, 0.1686, 0.817], ["N", 0.0076, 0.1944, 0.7308], ["Ti", 0.547, 0.0413, 0.7623], ["O", 0.8257, 0.9851, 0.9077], ["O", 0.0453, 0.0284, 0.8471], ["Ti", 0.1436, 0.1534, 0.7102], ["N", 0.6619, 0.3549, 0.6786], ["O", 0.0288, 0.8414, 0.7883], ["Ti", 0.5186, 0.6684, 0.8857], ["O", 0.8094, 0.6599, 0.9611], ["N", 0.796, 0.5152, 0.7923], ["O", 0.1706, 0.3308, 0.96], ["N", 0.02, 0.0065, 0.6797], ["O", 0.4991, 0.98, 0.6766], ["N", 0.9854, 0.9798, 0.9588], ["Ti", 0.654, 0.4913, 0.9368], ["N", 0.3376, 0.6709, 0.6793], ["O", 0.35, 0.4926, 0.9094], ["N", 0.4986, 0.4676, 0.9599]]}, "definitions": "The barrier for holes is the channel's valence edge less the insulator's, and that for electrons is the insulator's conduction edge less the channel's. By our own rule, the glass's valence edge passes over one filled level for every 20 anions, which in oxides usually puts it 0.2 to 0.7 eV under the highest, and with nitrogen can put it further. Its conduction edge passes over up to as many empty levels that are spread over fewer than ten atoms.", "run_times": ["r²SCAN and HSE06 on the channel's crystal (8 atoms): 8 s on 16 vCPUs (Intel Xeon).", "melt, quench and vibrations of the glass with PET-MAD, 6 runs (107 atoms): 1,417 to 2,162 s each on 4 vCPUs (AMD EPYC).", "r²SCAN relaxation of the glass in the DFT code, 6 runs (107 atoms): 285 to 845 s each on 16 vCPUs (Intel Xeon).", "levels of the glass in the DFT code, once with HSE06 and twice with dielectric-dependent PBE0, 6 runs (107 atoms): 449 to 634 s each on 16 vCPUs (Intel Xeon).", "melt and quench of the insulator on the channel with PET-MAD, 10 runs (277 atoms): 744 to 2,026 s each on 16 vCPUs (AMD EPYC).", "r²SCAN relaxation of the stack in the DFT code, 10 runs (373 atoms): 238 to 702 s each on 16 vCPUs (Intel Xeon)."]}